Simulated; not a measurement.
{"formula": "Ba2Mn(BO3)2", "space_group": "R-3m", "property": "relaxed structure and formation energy", "method": {"name": "r²SCAN+U (U = 1.7 eV on Mn)", "program": "dft", "known_error": "On oxides and halides with a U in our tests, it missed measured formation enthalpies by 0.03 eV per atom and volumes by 1% on average. Its competing phases and elements may have used any of our builds. Put on one zero, their energies agreed within 0.13 meV per atom in nine of ten, but about one magnetic run in fifty ended in another state."}, "notes": ["A learned potential took the relaxation's first steps, and DFT finished it. No distortion of lower symmetry was looked for, except any that an order of spins or orbitals brings, so the crystal may be unstable against one.", "The hull is built from a list of measured and predicted phases of these elements, in the same method. Most of those were relaxed by a learned potential and then loosely by DFT, which in a few left the potential's cell as it was.", "The energies of the metals with a U, and of O₂, F₂ and Cl₂, each have a shift that is fitted to measured formation enthalpies.", "The formation energy is relative to bcc Ba, Mn's fitted energy, α-rhombohedral B and O₂'s fitted energy.", "Its gap is called direct or indirect in the zone of the magnetic cell, which is twice as large as the crystal's primitive cell and folds its bands.", "In our tests on oxides of divalent Mn or Ni, the gap in r²SCAN with a U was mostly too narrow, by up to 1.8 eV.", "r²SCAN+U can choose the wrong magnetic order, or give one to a crystal that really has none."], "values": {"formation_energy_eV_per_atom": -2.897, "energy_above_hull_meV_per_atom": 0, "band_gap_eV": 4.17, "gap_is_direct": true, "least_direct_gap_eV": 4.17, "density_g_per_cm3": 5.22, "volume_Å3_per_atom": 12.94, "magnetic_order": "antiferromagnetic", "kind_of_order_is_decided_in_this_method": true, "net_moment_μB_per_formula_unit": 0.0, "dimensions_of_bonding": 3, "is_polar": false, "nearest_neighbours_Å": {"B–O": 1.39, "Mn–O": 2.2, "Ba–O": 2.76}, "neighbours": {"Ba": "12 O (6 at 2.76, 3 at 2.98 and 3 at 3.47 Å) [distorted BaO₁₂ cuboctahedron]", "Mn": "6 O at 2.20 Å [MnO₆ octahedron, angles 87 to 93°]", "B": "3 O at 1.39 Å", "O": "1 B at 1.39 Å, 1 Mn at 2.20 Å (B–O–Mn 143°) and 4 Ba (2 at 2.76, 1 at 2.98 and 1 at 3.47 Å)"}, "shortest_distances_of_other_pairs_Å": {"Ba–B": 3.17, "Ba–Mn": 3.63, "Ba–Ba": 3.67}, "lowest_mixture_of_other_formulas": [{"formula": "Ba3(BO3)2", "space_group": "C2/c", "share_of_atoms": 0.5, "formation_energy_eV_per_atom": -3.107, "structure_is_from": "our own calculations"}, {"formula": "BaMnB2O5", "space_group": "P2_1/c", "share_of_atoms": 0.409, "formation_energy_eV_per_atom": -2.778, "structure_is_from": "OQMD"}, {"formula": "MnO", "space_group": "Fm-3m", "share_of_atoms": 0.091, "formation_energy_eV_per_atom": -1.97, "structure_is_from": "the Materials Project"}], "energy_above_that_mixture_meV_per_atom": -28}, "structure": {"cell": {"a": 5.419, "c": 16.797}, "sites": [["Ba", "6c", 0, 0, 0.2235], ["Mn", "3a", 0, 0, 0], ["B", "6c", 0, 0, 0.4133], ["O", "18h", 0.1476, 0.8524, 0.5871]], "relaxed_in": "r²SCAN+U (U = 1.7 eV on Mn)", "before_relaxation": {"source": "a calculated one from the Open Quantum Materials Database", "space_group": "R-3m", "cell": {"a": 5.433, "c": 16.771}, "sites": [["Ba", "6c", 0, 0, 0.2232], ["Mn", "3a", 0, 0, 0], ["B", "6c", 0, 0, 0.4132], ["O", "18h", 0.1479, 0.8521, 0.5872]]}}, "notes_on_the_results": {"notes": ["Through its 12 O, Ba shares faces with 6 Ba, 4 Mn and 1 B, edges with 3 B, and corners with 12 Ba and 3 B. Through its 6 O, Mn shares faces with 8 Ba, and corners with 6 B. Through its 3 O, B shares a face with 1 Ba, edges with 3 Ba, and corners with 3 Ba and 3 Mn.", "Another structure of this formula, one from OQMD in space group C2/m, lies 1 meV per atom below the crystal, which counts as a tie, and has nearly the same volume.", "Occupations of the d shells' natural orbitals, out of 1 for each spin, with U = 1.7 eV on Mn: Mn, majority 1.00 × 3, 0.99 × 2 and minority 0.08 × 2, 0.03 × 3."]}, "run_times": {"relaxation_and_ground_state": ["The learned potential PET-OMat, first guess at the structure, which DFT may not use (11 atoms): 8 s on 4 vCPUs (AMD EPYC).", "r²SCAN+U single point, 7 runs (spin-polarised): from 8 s (11 atoms, 4×4×4 k-mesh, light settings) to 17 s (11 atoms, 320 k-points) on 4 vCPUs (AMD EPYC), summing to 82 s.", "r²SCAN+U single point (22 atoms, 160 k-points, spin-polarised): 15 s on 16 vCPUs (AMD EPYC).", "r²SCAN+U relaxation (11 atoms, 108 k-points, spin-polarised, 6 steps): 11 s on 16 vCPUs (AMD EPYC).", "r²SCAN+U single point with band energies, 2 runs (22 atoms, 160 k-points, spin-polarised): 17 s (bands at 10 k-points) and 40 s (bands at 96 k-points) on 16 vCPUs (AMD EPYC).", "Together these used 28 vCPU-minutes."]}}